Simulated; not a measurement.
{"formula": "Ba2Cu2RhF12", "space_group": "P-1", "property": "band gap and magnetic moments under pressure", "method": {"name": "r²SCAN, from cells of slightly less and more volume with the shape and atoms relaxed, at 0 K", "program": "dft", "known_error": "In our tests of r²SCAN on nine mostly stiff crystals without moments, the gap's dE/d ln V was on average 1.0 eV from the measured one and its dE/dP 7 meV per GPa, though a soft crystal's error per GPa can be many times that, and those tests say nothing of a magnet's slopes."}, "notes": ["The remaining notes are on the crystal's structure and ground state.", "r²SCAN can choose the wrong magnetic order, or give one to a crystal that really has none."], "caution": "The crystal's structure or ground state is in some doubt; see the notes after the results.", "structure": {"cell": {"a": 5.308, "b": 6.963, "c": 7.336, "alpha": 64.92, "beta": 70.32, "gamma": 73.11}, "sites": [["Ba", "2i", 0.2123, 0.2952, 0.274], ["Cu", "2i", 0.448, 0.7192, 0.3342], ["Rh", "1a", 0, 0, 0], ["F", "2i", 0.0358, 0.7134, 1.0029], ["F", "2i", 0.0955, 0.8914, 0.2676], ["F", "2i", 0.2419, 0.4608, 0.5518], ["F", "2i", 0.3336, 0.8421, 0.5375], ["F", "2i", 0.3767, 1.0098, 0.852], ["F", "2i", 0.4771, 0.4026, 0.8631]], "relaxed_in": "r²SCAN", "starting_structure": "a guess, made by putting other elements into another crystal's structure, and relaxing or resizing it with learned potentials"}, "values": {"gap_slope_with_pressure_meV_per_GPa": null, "gap_slope_with_log_volume_eV": null, "least_direct_gap_slope_with_log_volume_eV": null, "log_moment_slope_with_log_volume": 0.02, "hydrostatic_bulk_modulus_GPa": 62.7}, "ground_state": {"method": "r²SCAN", "program": "dft", "energy_above_hull_meV_per_atom": 0, "band_gap_eV": 0.05, "magnetic_order": "antiferromagnetic", "kind_of_order_is_decided_in_this_method": false}, "notes_on_the_results": {"notes": ["With 1% less and more volume (steps of 0.01 in ln V), and the shape and atoms relaxed, in the same magnetic order, the pressure changes by +0.64 and −0.61 GPa, which is a bulk modulus of 62.7 GPa. Each 1% of volume changes a by 0.30%, b by 0.32% and c by 0.35%, and the angles too.", "The r²SCAN gap falls under 0.05 eV, which counts as none, when squeezed, so no slope is given. From the squeezed cell to the stretched one, the conduction bands begin 0.042, 0.052 and 0.061 eV above the top of the valence bands.", "The integral of the spin density's size, which is 0.19 μB per atom, changes by −0.02% when squeezed and by +0.02% when stretched, so d ln m/d ln V is 0.02.", "The remaining notes are on the crystal's structure and ground state.", "The magnetic order is undecided, since the lowest states are too close to rank with confidence.", "A non-collinear magnetic order, of which none was calculated, is likely to be lower.", "Without a U, the gap in r²SCAN of a compound with moments on an open d shell can be several times too narrow."]}, "run_times": {"this_property": ["r²SCAN relaxation in a fixed cell, 9 runs (34 atoms, 210 k-points, spin-polarised): from 1.8 min (1 step) to 10 min (5 steps) on 16 vCPUs, summing to 39 min.", "r²SCAN single point with band energies, 3 runs (34 atoms, 210 k-points, spin-polarised): from 2.8 min (bands at 285 k-points) to 3.4 min (bands at 288 k-points) on 16 vCPUs (AMD EPYC), summing to 9.1 min.", "Together these used 13 vCPU-hours."]}}